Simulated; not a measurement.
{"series": "Binding of NH₃, to give Pb(II) with n × ammonia, at a net charge of +2", "what_changes": "the number of ligands, n", "about": "These values are gathered from the members' own records, and the series may have further members that aren't given here. A pair of members is compared in the methods that have both. The methods disagree on it if two put it in opposite orders, each by more than any stated margin, and it's otherwise too close to tell if one is within that margin. Signs are counted likewise. A percentage is null where the mean size is within the margin. Agreement between methods doesn't show that they're right.", "quantities": [{"quantity": "log₁₀ K of binding, with 12 outer waters", "methods_and_checks": ["Single points in def2-TZVPD and SMD water, with any CCSD(T) in a local approximation (DLPNO) and near its basis limit, on B3LYP-D4's structures and vibrations of the lowest forms that a learned potential proposed, at 25 °C. Any CCSD(T) has ωB97M-V's outer waters. All methods share their arrangements, which scatter by about 6 kJ/mol a solute, so small differences between members may be chance. Against 553 binding constants that were measured, or follow from measured constants, ωB97M-V's values with 12 outer waters were 2.5 powers of ten off on average (50% of their mean size), with a mean error of +1.8. The other methods' average misses were: PBE0-D3(BJ) 3.3, r²SCAN-D4 2.9, CCSD(T) 2.5 (on 131). Between like-charged cases that differ only in the ion or the ligand, the 2741 changes were off by 67% of their measured mean size, and 92% of the 1754 of a power of ten or more had the right sign. Within one oxidation state, the 2708 changes were off by 67% of their measured mean size, and 92% of the 1736 of a power of ten or more had the right sign. The check of ωB97M-V, whose marks were 2 powers of ten, 50% and 85%, was missed."], "members": [{"member": "n = 1", "note": "[Pb(H₂O)₆]²⁺ + NH₃ ⇌ [Pb(NH₃)(H₂O)₅]²⁺ + H₂O.", "ωB97M-V": 3.7, "PBE0-D3(BJ)": 3.3, "r²SCAN-D4": 3.5}, {"member": "n = 2", "note": "[Pb(NH₃)(H₂O)₅]²⁺ + NH₃ ⇌ [Pb(NH₃)₂(H₂O)₃]²⁺ + 2 H₂O.", "ωB97M-V": 3.5, "PBE0-D3(BJ)": 3.5, "r²SCAN-D4": 3.3}, {"member": "n = 3", "note": "[Pb(NH₃)₂(H₂O)₃]²⁺ + NH₃ ⇌ [Pb(NH₃)₃(H₂O)₂]²⁺ + H₂O.", "ωB97M-V": 0.5, "PBE0-D3(BJ)": 1.2, "r²SCAN-D4": 0.3}, {"member": "n = 4", "note": "[Pb(NH₃)₃(H₂O)₂]²⁺ + NH₃ ⇌ [Pb(NH₃)₄(H₂O)]²⁺ + H₂O.", "ωB97M-V": 1.2, "PBE0-D3(BJ)": -0.2, "r²SCAN-D4": -0.1, "CCSD(T)": 1.1}, {"member": "n = 5", "note": "[Pb(NH₃)₄(H₂O)]²⁺ + NH₃ ⇌ [Pb(NH₃)₅]²⁺ + H₂O.", "ωB97M-V": 1.2, "PBE0-D3(BJ)": 1.1, "r²SCAN-D4": 1.3, "CCSD(T)": 1.2}, {"member": "n = 6", "note": "[Pb(NH₃)₅]²⁺ + NH₃ ⇌ [Pb(NH₃)₆]²⁺. Its record lists a doubt.", "ωB97M-V": -3.0, "PBE0-D3(BJ)": -5.3, "r²SCAN-D4": -5.1, "CCSD(T)": -3.4}], "agreement": {"margin": 0.5, "all methods": {"on_each_member's_sign": {"agree": 4, "disagree": 0, "too_close_to_tell": 2}, "on_each_pair's_order": {"agree": 11, "disagree": 1, "too_close_to_tell": 3}}, "PBE0-D3(BJ) against ωB97M-V": {"on_each_member's_sign": {"agree": 4, "disagree": 0, "too_close_to_tell": 2}, "on_each_pair's_order": {"agree": 11, "disagree": 1, "too_close_to_tell": 3}, "mean_difference": -0.583, "mean_absolute_difference_as_percent_of_the_mean_size": 37.4, "mean_absolute_difference_in_changes_between_members_as_percent_of_their_mean_size": 45.9}, "r²SCAN-D4 against ωB97M-V": {"on_each_member's_sign": {"agree": 4, "disagree": 0, "too_close_to_tell": 2}, "on_each_pair's_order": {"agree": 12, "disagree": 0, "too_close_to_tell": 3}, "mean_difference": -0.65, "mean_absolute_difference_as_percent_of_the_mean_size": 31.3, "mean_absolute_difference_in_changes_between_members_as_percent_of_their_mean_size": 33.6}, "CCSD(T) against ωB97M-V": {"on_each_member's_sign": {"agree": 3, "disagree": 0}, "on_each_pair's_order": {"agree": 2, "disagree": 0, "too_close_to_tell": 1}, "mean_difference": -0.167, "mean_absolute_difference_as_percent_of_the_mean_size": 9.3, "mean_absolute_difference_in_changes_between_members_as_percent_of_their_mean_size": 9.5}}}, {"quantity": "log₁₀ K of binding, with no outer waters", "methods_and_checks": ["Single points in def2-TZVPD and SMD water, with any CCSD(T) in a local approximation (DLPNO) and near its basis limit, on B3LYP-D4's structures and vibrations of the lowest forms that a learned potential proposed, at 25 °C. Each species' form was chosen by ωB97M-V, allowing for outer waters, and so needn't be its lowest without them, or in another method. Against 553 binding constants that were measured, or follow from measured constants, ωB97M-V's values with no outer waters were 9.3 powers of ten off on average (185% of their mean size), with a mean error of +9.3. The other methods' average misses were: PBE0-D3(BJ) 10.0, r²SCAN-D4 10.1, LC-ωPBE-D3(BJ) 10.4, CCSD(T) 9.1 (on 188). Between like-charged cases that differ only in the ion or the ligand, the 2741 changes were off by 121% of their measured mean size, and 93% of the 1754 of a power of ten or more had the right sign. Within one oxidation state, the 2708 changes were off by 120% of their measured mean size, and 93% of the 1736 of a power of ten or more had the right sign. The check of ωB97M-V, whose marks were 2 powers of ten, 50% and 85%, was missed."], "members": [{"member": "n = 1", "note": "[Pb(H₂O)₆]²⁺ + NH₃ ⇌ [Pb(NH₃)(H₂O)₅]²⁺ + H₂O.", "ωB97M-V": 3.5, "PBE0-D3(BJ)": 4.4, "r²SCAN-D4": 3.8, "LC-ωPBE-D3(BJ)": 4.3, "CCSD(T)": 3.6}, {"member": "n = 2", "note": "[Pb(NH₃)(H₂O)₅]²⁺ + NH₃ ⇌ [Pb(NH₃)₂(H₂O)₂]²⁺ + 3 H₂O.", "ωB97M-V": 5.0, "PBE0-D3(BJ)": 6.1, "r²SCAN-D4": 4.7, "LC-ωPBE-D3(BJ)": 6.8, "CCSD(T)": 5.9}, {"member": "n = 3", "note": "[Pb(NH₃)₂(H₂O)₂]²⁺ + NH₃ ⇌ [Pb(NH₃)₃(H₂O)₂]²⁺.", "ωB97M-V": 1.6, "PBE0-D3(BJ)": 2.3, "r²SCAN-D4": 2.1, "LC-ωPBE-D3(BJ)": 2.0, "CCSD(T)": 1.5}, {"member": "n = 4", "note": "[Pb(NH₃)₃(H₂O)₂]²⁺ + NH₃ ⇌ [Pb(NH₃)₄(H₂O)]²⁺ + H₂O.", "ωB97M-V": 0.4, "PBE0-D3(BJ)": 1.0, "r²SCAN-D4": 0.7, "LC-ωPBE-D3(BJ)": 0.9, "CCSD(T)": 0.3}, {"member": "n = 5", "note": "[Pb(NH₃)₄(H₂O)]²⁺ + NH₃ ⇌ [Pb(NH₃)₅]²⁺ + H₂O.", "ωB97M-V": -0.2, "PBE0-D3(BJ)": 0.4, "r²SCAN-D4": 0.1, "LC-ωPBE-D3(BJ)": 0.1, "CCSD(T)": -0.3}, {"member": "n = 6", "note": "[Pb(NH₃)₅]²⁺ + NH₃ ⇌ [Pb(NH₃)₆]²⁺. Its record lists a doubt.", "ωB97M-V": -2.6, "PBE0-D3(BJ)": -2.9, "r²SCAN-D4": -2.7, "LC-ωPBE-D3(BJ)": -2.9, "CCSD(T)": -3.0}], "agreement": {"margin": 0.5, "all methods": {"on_each_member's_sign": {"agree": 4, "disagree": 0, "too_close_to_tell": 2}, "on_each_pair's_order": {"agree": 15, "disagree": 0}}, "PBE0-D3(BJ) against ωB97M-V": {"on_each_member's_sign": {"agree": 4, "disagree": 0, "too_close_to_tell": 2}, "on_each_pair's_order": {"agree": 15, "disagree": 0}, "mean_difference": 0.6, "mean_absolute_difference_as_percent_of_the_mean_size": 31.6, "mean_absolute_difference_in_changes_between_members_as_percent_of_their_mean_size": 15.9}, "r²SCAN-D4 against ωB97M-V": {"on_each_member's_sign": {"agree": 4, "disagree": 0, "too_close_to_tell": 2}, "on_each_pair's_order": {"agree": 15, "disagree": 0}, "mean_difference": 0.167, "mean_absolute_difference_as_percent_of_the_mean_size": 13.5, "mean_absolute_difference_in_changes_between_members_as_percent_of_their_mean_size": 10.3}, "LC-ωPBE-D3(BJ) against ωB97M-V": {"on_each_member's_sign": {"agree": 4, "disagree": 0, "too_close_to_tell": 2}, "on_each_pair's_order": {"agree": 15, "disagree": 0}, "mean_difference": 0.583, "mean_absolute_difference_as_percent_of_the_mean_size": 30.8, "mean_absolute_difference_in_changes_between_members_as_percent_of_their_mean_size": 24.1}, "CCSD(T) against ωB97M-V": {"on_each_member's_sign": {"agree": 4, "disagree": 0, "too_close_to_tell": 2}, "on_each_pair's_order": {"agree": 15, "disagree": 0}, "mean_difference": 0.05, "mean_absolute_difference_as_percent_of_the_mean_size": 12.8, "mean_absolute_difference_in_changes_between_members_as_percent_of_their_mean_size": 14.1}}}, {"quantity": "the product's shortest bond from the centre to that ligand, in Å", "methods_and_checks": ["B3LYP-D4 in C-PCM water, with no outer waters. Each species' form was chosen by ωB97M-V, allowing for outer waters, and so needn't be its lowest without them, or in another method."], "members": [{"member": "n = 1", "note": "In [Pb(NH₃)(H₂O)₅]²⁺.", "B3LYP-D4": 2.459}, {"member": "n = 2", "note": "In [Pb(NH₃)₂(H₂O)₂]²⁺.", "B3LYP-D4": 2.465}, {"member": "n = 3", "note": "In [Pb(NH₃)₃(H₂O)₂]²⁺.", "B3LYP-D4": 2.475}, {"member": "n = 4", "note": "In [Pb(NH₃)₄(H₂O)]²⁺.", "B3LYP-D4": 2.477}, {"member": "n = 5", "note": "In [Pb(NH₃)₅]²⁺.", "B3LYP-D4": 2.494}, {"member": "n = 6", "note": "In [Pb(NH₃)₆]²⁺.", "B3LYP-D4": 2.477}]}]}